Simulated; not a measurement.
{"formula": "AlSe", "space_group": "C2/m", "property": "one free layer's structure and bands, and the energy to peel it off the crystal", "method": {"name": "r²SCAN+rVV10, with HSE06 for the gap that is marked so", "program": "dft", "known_error": "In our tests its exfoliation energies lay within the wide scatter of measurements for three crystals and 35% under the one measurement for a fourth, the gaps of 11 monolayers were on average a fifth narrower than tunnelling spectra give on a substrate (which itself narrows them), and the ionisation energies of three dichalcogenides were within 0.15 eV of the usual values on a substrate, so that with the narrow gaps their affinities came out 0.4 to 0.6 eV too large, while wide-gap BN's ionisation energy was 1.5 eV too small. Those tests were all without HSE06."}, "notes": ["Here k is in the reciprocal vectors of the layer's cell.", "The layer's values leave out spin–orbit coupling.", "The shortest contact between the crystal's layers is Se–Se.", "The layer was relaxed with about 14 Å of vacuum between its images, keeping its symmetry, and wasn't tested for distortions or unstable vibrations. Its cell is converged to about 0.3% by its stress, with any steps made between relaxations in fixed cells.", "The space group and the ground state are the bulk crystal's, as are the sizes of the errors in the later notes, though their warnings about the method hold for the layer too.", "The remaining notes are on the crystal's structure and ground state.", "The gap in r²SCAN+rVV10 is typically 20 to 30% too narrow, by our tests."], "caution": "Some of these results are doubtful; see the notes after them.", "structure": {"free_layer": {"layer_group_in_its_standard_setting": "c2/m11", "cell": {"a": 3.755, "b": 11.205, "gamma": 99.65}, "columns": ["element", "x", "y", "height_Å"], "atoms": [["Al", 0.6899, 0.3798, -1.495], ["Al", 0.313, 0.6261, -1.039], ["Al", 0.0555, 0.1109, -0.357], ["Al", 0.9445, 0.8891, 0.357], ["Al", 0.6869, 0.3739, 1.039], ["Al", 0.3101, 0.6202, 1.495], ["Se", 0.2332, 0.4664, -2.734], ["Se", 0.5805, 0.161, -1.853], ["Se", 0.8793, 0.7586, -1.651], ["Se", 0.1207, 0.2414, 1.651], ["Se", 0.4195, 0.839, 1.853], ["Se", 0.7668, 0.5336, 2.734]], "relaxed_in": "r²SCAN+rVV10"}, "bulk_crystal": {"cell": {"a": 16.865, "b": 3.759, "c": 9.94, "beta": 106.15}, "sites": [["Al", "4i", 0.0703, 0, 0.0925], ["Al", "4i", 0.2467, 0, 0.6993], ["Al", "4i", 0.3567, 0, 0.5701], ["Se", "4i", 0.0515, 0, 0.3307], ["Se", "4i", 0.3485, 0, 0.3206], ["Se", "4i", 0.3411, 0, 0.9363]], "relaxed_in": "r²SCAN+rVV10", "starting_structure": "a calculated one from the Alexandria database"}}, "values": {"exfoliation_energy_meV_per_Å2": 13.7, "exfoliation_energy_meV_per_atom": 48, "layer_band_gap_eV": 2.36, "layer_gap_is_direct": false, "layer_least_direct_gap_eV": 2.62, "layer_valence_top_at": "a point near k = (0.1, −0.05)", "layer_conduction_bottom_at": "a point near k = (0.43, 0.2)", "layer_band_gap_hse06_eV": 2.77, "layer_ionisation_energy_eV": 5.5, "layer_electron_affinity_eV": 3.14, "layer_magnetic_order": "none", "layer_thickness_between_outermost_nuclei_Å": 5.47, "layer_strain_when_freed_percent": {"least": -0.5, "greatest": -0.1}, "layer_spacing_in_the_crystal_Å": 7.25, "shortest_contact_between_layers_Å": 3.79}, "ground_state": {"method": "r²SCAN+rVV10", "program": "dft", "energy_above_hull_meV_per_atom": 33, "magnetic_order": "none"}, "notes_on_the_results": {"notes": ["Where the edges lie is less sure than the gap, since other valleys may come close.", "In HSE06, by the DFT code, at the same positions and without spin–orbit coupling, the layer's gap is 2.77 eV, indirect by 0.20 eV. The crystal's gap in HSE06 is 2.30 eV.", "The remaining notes are on the crystal's structure and ground state.", "Another structure of this formula, one built by analogy with a form of GaSe, in space group R3m, lies 21 meV per atom below the crystal."]}, "run_times": {"this_property": ["r²SCAN+rVV10 single point, 10 runs (12 atoms): from 8 s to 10 s (both of those: 12 k-points, cell with vacuum) on 4 vCPUs (AMD EPYC), summing to 87 s.", "r²SCAN+rVV10 relaxation in a fixed cell, 4 runs (12 atoms, 12 k-points, cell with vacuum): from 7 s (6 steps) to 10 s (5 steps) on 16 vCPUs (AMD EPYC), summing to 34 s.", "r²SCAN+rVV10 single point with band energies, 3 runs (12 atoms, 12 k-points, cell with vacuum): from 12 s (bands at 46 k-points) to 22 s (bands at 60 k-points) on 16 vCPUs (AMD EPYC), summing to 46 s.", "HSE06 single point with band energies (12 atoms, 12 k-points, bands at 3 k-points): 18 s on 32 vCPUs (AMD EPYC).", "HSE06 single point with band energies (12 atoms, 36 k-points, bands at 3 k-points): 15 s on 16 vCPUs (AMD EPYC).", "Together these used 41 vCPU-minutes."]}}